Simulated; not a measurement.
{"formula": "CaHf7O15", "space_group": "P1", "property": "refractive index and optical absorption", "method": {"name": "r²SCAN by independent particles, moved to HSE06's gap, without excitons, local fields, phonons or spin–orbit coupling", "program": "dft", "known_error": "In our tests on 54 crystals with direct gaps over 1.2 eV, it missed the refractive index measured below the gap by 3% on average, while Abbe numbers were about a quarter too high, and absorption near the edge was often only half the measured."}, "notes": ["The remaining notes are on the crystal's structure and ground state.", "The gap in r²SCAN is typically 20 to 30% too narrow, by our tests."], "structure": {"cell": {"a": 7.2, "b": 7.319, "c": 10.192, "alpha": 90.66, "beta": 90.56, "gamma": 90.11}, "sites": [["Ca", "1a", -0.0003, 0, 0.0006], ["Ca", "1a", 0.0101, 0.5025, 0.5091], ["Hf", "1a", 0.0153, 0.4987, 0.0156], ["Hf", "1a", 0.2503, 0.7672, 0.2568], ["Hf", "1a", 0.2529, 0.2671, 0.2646], ["Hf", "1a", 0.2577, 0.2552, 0.7644], ["Hf", "1a", 0.2635, 0.7178, 0.7602], ["Hf", "1a", 0.4896, 0.5013, 0.0157], ["Hf", "1a", 0.5028, 0.5268, 0.4901], ["Hf", "1a", 0.5056, 0.023, 0.0205], ["Hf", "1a", 0.516, 0.001, 0.4946], ["Hf", "1a", 0.7457, 0.2118, 0.7497], ["Hf", "1a", 0.7517, 0.7498, 0.7471], ["Hf", "1a", 0.7626, 0.7446, 0.2379], ["Hf", "1a", 0.7681, 0.2488, 0.2587], ["Hf", "1a", 0.9961, 0.9957, 0.4951], ["O", "1a", 0.03, 0.2372, 0.3832], ["O", "1a", 0.0299, 0.7429, 0.1284], ["O", "1a", 0.0361, 0.1904, 0.6475], ["O", "1a", 0.0597, 0.7839, 0.6298], ["O", "1a", 0.2463, 0.4904, 0.8886], ["O", "1a", 0.259, 0.4827, 0.134], ["O", "1a", 0.2583, 0.965, 0.4117], ["O", "1a", 0.2661, 0.5382, 0.3762], ["O", "1a", 0.2682, 0.033, 0.1518], ["O", "1a", 0.2802, 0.9832, 0.8658], ["O", "1a", 0.2915, 0.4758, 0.6413], ["O", "1a", 0.4662, 0.7609, 0.1102], ["O", "1a", 0.4711, 0.162, 0.6562], ["O", "1a", 0.471, 0.7709, 0.6182], ["O", "1a", 0.4696, 0.2581, 0.4041], ["O", "1a", 0.5286, 0.2634, 0.1401], ["O", "1a", 0.5296, 0.2754, 0.8896], ["O", "1a", 0.5374, 0.7614, 0.3682], ["O", "1a", 0.5383, 0.6699, 0.8578], ["O", "1a", 0.7175, 0.9832, 0.8701], ["O", "1a", 0.728, 0.4824, 0.6455], ["O", "1a", 0.7385, 0.4873, 0.3597], ["O", "1a", 0.7408, 0.9871, 0.1368], ["O", "1a", 0.7506, 0.0402, 0.386], ["O", "1a", 0.7503, 0.5409, 0.0928], ["O", "1a", 0.7611, 0.9759, 0.6224], ["O", "1a", 0.9502, 0.2882, 0.8802], ["O", "1a", 0.9688, 0.6961, 0.8658], ["O", "1a", 0.9758, 0.7692, 0.3673], ["O", "1a", 0.9875, 0.2746, 0.1409]], "relaxed_in": "r²SCAN", "starting_structure": "a calculated one from the Open Quantum Materials Database"}, "values": {"refractive_index_at_long_wavelengths": 2.05, "electronic_permittivity": 4.21, "refractive_index_at_589_nm": 2.08, "refractive_index_at_589_nm_by_polarisation": {"at 34° from b": 2.08, "at 39° from a": 2.08, "at 19° from c": 2.1}, "birefringence_at_long_wavelengths": 0.02, "birefringence_at_589_nm": 0.021, "abbe_number": 48, "onset_of_direct_absorption_at_1_per_μm_eV": 6.02, "onset_above_band_gap_eV": 0.18, "onset_of_direct_absorption_at_10_per_μm_eV": 6.48, "direct_absorption_at_589_nm_per_μm": 0, "efficiency_of_an_ideal_solar_cell_0.5_μm_thick_by_direct_absorption_percent": 0.0}, "ground_state": {"method": "r²SCAN", "program": "dft", "energy_above_hull_meV_per_atom": 58, "magnetic_order": "none"}, "notes_on_the_results": {"notes": ["Every transition is moved up by 1.12 eV, which makes the least direct gap 5.86 eV, as in HSE06. The band gap in HSE06 is 5.84 eV, and without phonons nothing is absorbed between the two.", "The transition across r²SCAN's least direct gap, at Γ, is weak: its Kane energy 2|p|²/m is 0.08 eV, as a mean over polarisations. The first transition at that point whose mean Kane energy is 1 eV or more lies 0.83 eV higher.", "Some polarisation reaches 1 per μm at 5.96 eV, and at 6.16 eV all of them do, a spread of 0.20 eV. The first polarisation lies at 34° from c and the last at 17° from b, 78° apart.", "Up to 13 eV, the mean ε₂, smoothed by 0.1 eV, has a peak of 6.8 at 10.0 eV.", "The onsets share the error of HSE06's gap. In our tests on crystals other than halides to which it gave 4 to 6 eV, HSE06 missed 14 measured band gaps by 0.4 eV on average, nearly always too narrow, and 28 edges of absorption by as much, either way."]}, "run_times": {"this_property": ["HSE06 single point with band energies (46 atoms, 12 k-points, bands at 6 k-points): 80 s on 32 vCPUs (AMD EPYC).", "r²SCAN single point with independent-particle optics (46 atoms, 36 k-points, 18-point k-mesh for the optics, 484 bands, k·p interpolation between the k-points): 2.2 min on 16 vCPUs (AMD EPYC).", "r²SCAN single point with independent-particle optics (46 atoms, 36 k-points, 1 k-point for the optics, 160 empty bands): 79 s on 16 vCPUs (AMD EPYC).", "Together these used 99 vCPU-minutes."]}}